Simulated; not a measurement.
{"formula": "FePS3", "space_group": "C2/m", "property": "relaxed structure and ground state", "method": {"name": "r²SCAN+rVV10", "program": "dft", "in_general": "The crystal is relaxed with density functional theory in a plane-wave PAW code, using r²SCAN+rVV10, with spin. That is r²SCAN, a meta-GGA functional, with the nonlocal rVV10 term for dispersion forces. DFT starts from a learned potential's guess (PET-MAD or PET-OMat) where that lies near the starting structure, and from the starting structure too where the guess goes far. A few collinear magnetic orders are tried wherever a moment survives, and the relaxation keeps the starting symmetry unless such an order lowers it. All this is at 0 K, for perfectly ordered crystals, without zero-point energy, spin–orbit coupling or a Hubbard U."}, "structure": {"cell": {"a": 5.864, "b": 10.302, "c": 6.697, "beta": 107.3}, "sites": [["Fe", "4g", 0, 0.1762, 0], ["P", "4i", 0.4467, 0, 0.829], ["S", "4i", 0.239, 0, 0.2395], ["S", "8j", 0.2476, 0.3336, 0.2481]], "relaxed_in": "r²SCAN+rVV10", "starting_structure": "a measured one from the Crystallography Open Database", "before_relaxation": {"space_group": "C2/m", "cell": {"a": 5.934, "b": 10.28, "c": 6.772, "beta": 107.2}, "sites": [["Fe", "4g", 0, 0.1672, 0], ["P", "4i", 0.4429, 0, 0.8292], ["S", "4i", 0.2508, 0, 0.2474], ["S", "8j", 0.2481, 0.3341, 0.2479]]}}, "values": {"volume_Å3_per_atom": 19.31, "density_g_per_cm3": 3.15, "formation_energy_eV_per_atom": -0.421, "cohesive_energy_eV_per_atom": 3.96, "band_gap_eV": 0.59, "least_direct_gap_eV": 0.6, "magnetic_order": "antiferromagnetic", "net_spin_moment_μB_per_formula_unit": 0.0, "largest_atomic_spin_moment_μB": 3.43}, "measured": ["Measured at an unlisted temperature: a = 5.934 Å, b = 10.280 Å, c = 6.772 Å and β = 107.20° (Klingen et al., Zeitschrift für anorganische und allgemeine Chemie 401, 97, 1973; COD 1527654). The relaxed volume is 2.1% smaller. In the measured cell, the relaxed fractional coordinates put every atom within 0.10 Å of its measured place."], "notes_on_the_results": {"notes": ["Relaxed FePS₃: space group C2/m, 10 atoms in the primitive cell, 19.31 Å³ per atom, 3.15 g/cm³", "Neighbours: Fe has 6 S (2 at 2.46, 2 at 2.53 and 2 at 2.55 Å) [FeS₆ octahedron, angles 83 to 98°]. P has 3 S (1 at 2.03 and 2 at 2.04 Å) and 1 P at 2.19 Å. S1 has 1 P at 2.03 Å and 2 Fe at 2.55 Å. S2 has 1 P at 2.04 Å and 2 Fe at 2.46 and 2.53 Å. The shortest Fe–Fe distance is 3.30 Å.", "The strongest bonds, judged by their lengths, form layers, and the shortest contact between those is S–S at 3.77 Å.", "DFT ends in this structure both from the starting structure and from a learned potential's guess.", "Formation energy: −0.421 eV per atom, from ferromagnetic bcc Fe (space group Im-3m), black P (space group Cmce; measured enthalpies usually start from red P or else from white P, which lies higher) and orthorhombic S₈ (space group Fddd).", "Magnetism: antiferromagnetic, with no net moment. Spins are parallel out to 3.30 Å, and opposed in all of the Fe–Fe pairs at 3.63 Å. The moments within atomic spheres, whose radii are about 0.4 of each atom's shortest bond and so grow with it, are Fe ±3.43, S2 ±0.06 μB.", "This is the lowest state found from 13 collinear starts. On the structure relaxed from parallel spins, rougher runs with fewer k-points give the states these energies in meV per Fe, by the share of Fe–Fe pairs that are opposed: this order (none at 3.35 Å, all at 3.52 Å, all at 6.66 Å and all at 6.69 Å), −65; none at 3.35 Å, all at 3.52 Å, none at 6.66 Å and none at 6.69 Å, −64; half at 3.35 Å, none at 3.52 Å, half at 6.66 Å and all at 6.69 Å, −60; half at 3.35 Å, none at 3.52 Å, half at 6.66 Å and none at 6.69 Å, −60; all at 3.35 Å, all at 3.52 Å, all at 6.66 Å and none at 6.69 Å, −19.6; parallel, 0. With each relaxed and with the full k-points, this state lies 71 meV per Fe below parallel spins. The list leaves out further states, from −23 up. In the list, the state at 0 is a metal.", "Band gap (r²SCAN+rVV10): 0.59 eV, indirect. The least direct gap is 0.60 eV. That is in the zone of the magnetic cell, which is twice as large as the crystal's primitive cell and folds its bands."]}, "run_times": {"this_calculation": ["r²SCAN+rVV10 single point, 3 runs (10 atoms): from 6 s (180 k-points, light settings) to 11 s (48 k-points, spin-polarised) on 4 vCPUs (AMD EPYC), summing to 28 s.", "r²SCAN+rVV10 single point, 8 runs (spin-polarised, light settings): from 8 s (10 atoms, 180 k-points) to 21 s (20 atoms, 96 k-points) on 16 vCPUs, summing to 90 s.", "r²SCAN+rVV10 relaxation, 3 runs (10 atoms, spin-polarised): from 69 s (245 k-points, 7 steps) to 2.7 min (80 k-points, 13 steps) on 16 vCPUs, summing to 5.1 min.", "r²SCAN+rVV10 relaxation, 4 runs: from 10 s (10 atoms, 245 k-points, 9 steps) to 17 s (20 atoms, 54 k-points, spin-polarised, 9 steps) on 16 vCPUs, summing to 49 s.", "r²SCAN+rVV10 single point, 8 runs (spin-polarised): from 10 s (10 atoms, 192 k-points, light settings) to 1.7 min (20 atoms, 90 k-points, light settings) on 16 vCPUs, summing to 4.1 min.", "r²SCAN+rVV10 single point with band energies, 2 runs (20 atoms, 120 k-points, spin-polarised): 14 s (bands at 32 k-points) and 1.8 min (bands at 118 k-points) on 16 vCPUs.", "Together these used 3.6 vCPU-hours."]}}